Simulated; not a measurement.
{"formula": "RbNaCd2Br6", "space_group": "R3", "property": "refractive index and optical absorption", "method": {"name": "r²SCAN+rVV10 by independent particles, moved to HSE06's gap, without excitons, local fields, phonons or spin–orbit coupling", "program": "dft", "known_error": "In our tests on 54 crystals with direct gaps over 1.2 eV, it missed the refractive index measured below the gap by 3% on average, while Abbe numbers were about a quarter too high, and absorption near the edge was often only half the measured."}, "notes": ["The onsets share the error of HSE06's gap. In our tests on 31 oxides and halides of Zn, Cd, Ga, In, Ge, Sn or Sb, HSE06's gap was nearly always narrower than the measured one, by 0.55 eV on average.", "Coordinates of k are in the reciprocal axes of the conventional cell.", "The remaining notes are on the crystal's structure and ground state.", "The gap of a halide in r²SCAN+rVV10 is typically 25 to 35% too narrow, by our tests."], "caution": "Some of these results are doubtful; see the notes after them.", "values": {"refractive_index_at_long_wavelengths": 1.9, "electronic_permittivity": 3.62, "refractive_index_at_589_nm": 1.97, "refractive_index_at_589_nm_by_polarisation": {"across c": 1.97, "along c": 1.98}, "birefringence_at_long_wavelengths": 0.002, "birefringence_at_589_nm": 0.004, "abbe_number": 16, "onset_of_direct_absorption_at_1_per_μm_eV": 3.08, "onset_above_band_gap_eV": 0.26, "onset_of_direct_absorption_at_10_per_μm_eV": 3.92, "direct_absorption_at_589_nm_per_μm": 0, "efficiency_of_an_ideal_solar_cell_0.5_μm_thick_by_direct_absorption_percent": 3.4}, "structure": {"cell": {"a": 7.516, "c": 18.763}, "sites": [["Rb", "3a", 0, 0, 0], ["Na", "3a", 0, 0, 0.4616], ["Cd", "3a", 0, 0, 0.2543], ["Cd", "3a", 0, 0, 0.7634], ["Br", "9b", 0.0034, 0.3857, 0.5132], ["Br", "9b", 0.0085, 0.5717, 0.0154]], "relaxed_in": "r²SCAN+rVV10", "starting_structure": "a calculated one from the Alexandria database"}, "ground_state": {"method": "r²SCAN+rVV10", "program": "dft", "energy_above_hull_meV_per_atom": 61, "magnetic_order": "none"}, "notes_on_the_results": {"notes": ["Every transition is moved up by 0.53 eV, which makes the least direct gap 2.87 eV, as in HSE06. The band gap in HSE06 is 2.82 eV, and without phonons nothing is absorbed between the two.", "The transition across r²SCAN+rVV10's least direct gap, at a point near k = (0, 0, 0.1), is forbidden or nearly so: its Kane energy 2|p|²/m is under 0.01 eV. The first transition at that point whose mean Kane energy is 1 eV or more lies 0.21 eV higher.", "The polarisations' onsets lie close together: their spread, from where one reaches 1 per μm to where all do, is 0.08 eV.", "Up to 10 eV, the mean ε₂, smoothed by 0.1 eV, has peaks of 2.6 at 5.8 eV, 4.0 at 7.9 eV and 4.4 at 9.2 eV.", "Sunlight (AM1.5G) offers 2.9 mA/cm² above the band gap of 2.82 eV, of which a film 500 nm thick on a mirror, with no reflection at its front, absorbs 1.5. With only the radiative loss of a perfect absorber with that gap, a film's efficiency would be 3.4%.", "Spin–orbit coupling, which is left out, narrows the band gap by 0.06 eV, and may move the onsets by as much."]}, "run_times": {"this_property": ["HSE06 single point with band energies (10 atoms, 3×3×3 k-mesh, bands at 5 k-points): 54 s on 16 vCPUs (Intel Xeon).", "r²SCAN+rVV10 single point with independent-particle optics (10 atoms, 4×4×4 k-mesh, 104 bands, k·p interpolation between the k-points): 61 s on 4 vCPUs (Intel Xeon).", "r²SCAN+rVV10 single point with independent-particle optics (10 atoms, 4×4×4 k-mesh, 1 k-point for the optics, 20 empty bands): 34 s on 4 vCPUs (Intel Xeon).", "Together these used 21 vCPU-minutes."]}}